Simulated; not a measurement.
{"material": "amorphous B₄₈N₄₄H₈ at 2.924 g/cm³", "nominal_atomic_percent": {"B": 48.0, "H": 8.0, "N": 44.0}, "how_its_cells_were_made": "Learned potentials (NEPs) cooled 6 melts of about 105 atoms (starting temperature 4000 K) at 8.8 to 560 K/ps, at the stated density. Of several coolings of each, the amorphous one of lowest energy was annealed by the learned potential PET-MAD. The amorphous ones were 5 from NEP89. VASP, in r²SCAN+rVV10 without spin, then relaxed each glass's atoms at 0 K. Springs hindered gas molecules from forming while it was hot. The density is an input. So fast a quench leaves far more dangling bonds than a real film has, and the composition may really crystallise or unmix.", "remarks": ["Some of these results are doubtful; see the notes after them."], "cell": "Number 3 of 5. One cell's values scatter about the glass's.", "atoms_in_the_cell": {"B": 50, "H": 8, "N": 46}, "structure": {"method": "A learned potential's quench, last relaxed in r²SCAN+rVV10 by our DFT code.", "cubic_cell_side_angstrom": 8.783, "positions_angstrom": {"B": [[2.96, 6.7, 5.3], [3.54, 7.62, 3.17], [0.45, 4.08, 2.77], [2.69, 6.68, 0.99], [2.15, 0.7, 6.76], [5.03, 8.02, 5.1], [2.37, 4.42, 4.74], [4.63, 5.2, 2.3], [5.94, 0.22, 7.29], [7.29, 2.32, 6.84], [6.0, 1.49, 1.0], [3.94, 4.07, 0.15], [6.29, 6.76, 6.64], [8.02, 5.34, 1.3], [7.37, 7.85, 4.57], [7.76, 0.66, 2.64], [5.89, 5.65, 4.52], [0.57, 2.68, 7.14], [2.88, 3.4, 2.46], [2.51, 8.57, 0.26], [4.05, 4.25, 4.52], [2.72, 1.53, 4.58], [1.66, 6.91, 7.53], [0.19, 0.07, 7.95], [2.14, 2.21, 0.29], [3.43, 2.58, 6.98], [0.2, 5.22, 6.71], [1.37, 4.62, 0.23], [0.27, 0.93, 4.86], [8.27, 8.14, 6.7], [4.94, 8.12, 0.95], [2.25, 5.64, 3.24], [3.76, 0.73, 6.69], [8.44, 1.65, 0.59], [5.81, 5.81, 0.17], [1.23, 1.53, 2.51], [7.23, 7.37, 8.76], [6.81, 6.93, 2.36], [5.55, 0.21, 3.64], [3.83, 1.24, 1.98], [5.33, 4.43, 6.85], [0.43, 6.19, 5.1], [4.17, 1.21, 8.32], [4.18, 7.09, 7.48], [7.66, 4.45, 7.94], [6.77, 4.12, 2.8], [0.31, 7.47, 1.34], [8.35, 3.67, 4.9], [5.47, 2.98, 2.85], [5.35, 1.75, 5.36]], "H": [[8.68, 6.9, 4.28], [2.5, 8.18, 3.44], [3.03, 5.5, 6.92], [6.84, 1.92, 4.06], [8.68, 3.46, 1.02], [1.82, 3.84, 5.6], [7.01, 4.37, 1.62], [1.99, 8.2, 2.34]], "N": [[1.83, 4.22, 3.23], [8.28, 6.5, 2.14], [6.72, 3.71, 7.27], [2.67, 1.85, 3.01], [8.56, 2.5, 5.73], [0.97, 1.81, 1.14], [6.93, 7.79, 7.36], [8.08, 3.76, 3.46], [1.7, 0.89, 5.29], [4.84, 4.92, 0.85], [6.9, 8.3, 3.21], [3.88, 1.86, 5.57], [0.47, 6.64, 6.64], [8.39, 8.1, 0.34], [6.08, 7.16, 0.97], [1.74, 7.88, 1.4], [8.13, 8.7, 5.37], [7.35, 5.58, 8.78], [0.31, 4.33, 1.32], [2.68, 3.58, 0.83], [1.88, 6.01, 4.6], [7.35, 1.42, 1.48], [5.01, 2.16, 1.72], [6.2, 1.43, 6.46], [6.41, 6.83, 5.22], [3.28, 6.24, 2.4], [1.83, 5.97, 0.02], [5.37, 5.96, 7.44], [8.48, 4.95, 5.45], [8.37, 1.76, 7.93], [5.22, 4.6, 5.28], [2.01, 2.21, 7.45], [0.43, 4.17, 7.73], [5.97, 5.69, 3.05], [0.19, 1.01, 3.34], [1.66, 8.48, 7.82], [4.12, 3.75, 7.5], [4.21, 3.9, 3.08], [4.72, 8.34, 6.62], [5.83, 1.82, 3.97], [3.76, 7.54, 0.16], [3.16, 1.13, 0.58], [2.99, 6.52, 6.75], [5.44, 0.6, 8.74], [4.47, 8.66, 2.44], [3.96, 7.25, 4.55]]}}, "density": {"method": "It's an input.", "g_per_cm3": 2.92}, "pressure": {"method": "The static pressure at that density, in r²SCAN+rVV10 by our DFT code.", "known_error": "It was within 1.5 GPa of VASP's in 19 films. It depends on the quench, and isn't a prediction of a deposited film's stress.", "gpa": 8.6}, "thermal_conductivity": {"method": "Calculated by the harmonic theory of Allen and Feldman, in r²SCAN+rVV10 without spin, by our plane-wave PAW DFT code. That relaxed the cell's atoms again at its volume, to 0.003 eV/Å, and found its force constants by perturbation theory, at 500 eV and the k-point (¼, ¼, ¼). They were interpolated to 4×4×4 wavevectors, with the long-ranged forces of the Born charges. A mode's diffusivity sums its couplings to the others by the heat flux, and we gave that sum's delta function a Gaussian's standard deviation of 2.6 meV, which is four spacings of the lower half of the modes. The modes have Bose–Einstein statistics, and the structure is frozen at every temperature. Anharmonicity, the long free paths of sound waves, any electrons' heat and a film's interfaces are left out.", "known_error": "It failed its check, and can read far too low. For 17 films of silicon nitride, silicon and carbon at room temperature, it gave a median 0.7 of the measured value, and 0.4 to 1.0 for eight in ten. It told them apart no better than one constant does. Hydrogenated silicon came out at a third of the measured value, and a bulk diamond-like carbon at under a tenth. Three carbon films read 0.8 to 1.5 at room temperature, and 0.4 to 0.9 at 100 K.", "cautions": ["Some of these results are doubtful; see the notes after them."], "at_300_k_w_per_m_k": 2.06, "along_x_y_and_z_at_300_k_w_per_m_k": [2.23, 1.49, 2.45], "by_temperature_w_per_m_k": {"100 K": 0.461, "150 K": 0.887, "200 K": 1.32, "250 K": 1.72, "300 K": 2.06, "400 K": 2.56, "500 K": 2.9, "600 K": 3.12}, "notes_on_the_results": {"cautions": ["In this cell, the Bragg reflections are near or over our limit for a glass, so there may be some crystalline order.", "In this cell, halving or doubling the Gaussian changes the value at 100 K by 33%."]}}, "dielectric_response": {"method": "Perturbation theory in r²SCAN+rVV10 by our DFT code, on a shifted 2×2×2 mesh, with the ions' part from the harmonic modes at Γ. One soft mode can dominate that part in a cell.", "known_error": "These weren't checked against measurements, and defect levels in a quenched cell's gap can inflate them. In 16 cells the electronic constant was a median 7% above that of a method in VASP, and the static one 11%.", "electronic_dielectric_constant": 4.96, "static_dielectric_constant": 8.74, "mean_born_charges_e": {"B": 1.92, "H": 0.07, "N": -2.1}}, "notes_on_the_results": {"remarks": ["1 of the 6 melts ended with crystallites or stacked layers, and is left out."]}, "run_times": ["r²SCAN+rVV10 relaxation, perturbation theory with a field and Allen–Feldman sums in our DFT code (104 atoms): 373 s on 16 vCPUs (AMD EPYC)."]}